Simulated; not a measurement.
{"material": "Os(0001) on BN(0001) (layered boron nitride structure)", "family": "metal films on covalent crystals", "design": {"metal": "Os(0001)", "substrate": "hBN(0001)"}, "interface": "Os(0001) on BN(0001) (layered boron nitride structure)", "metal_structure": "hcp", "model": "A clean film on a clean face, at 0 K. It is strained to a common cell with at least six of its atoms to a layer, and never to a smaller one or a multiple of that, even where the two lattices match, so it usually meets the face at many different sites. The work of adhesion is the work to part them, or twice the metal's surface energy if that is less. The contact angle follows from it by the Young–Dupré equation.", "method": "r²SCAN+rVV10 with PAW at 450 eV, in the DFT code. The learned potential PET-MAD searched for the face's reconstruction and the film's placing, and DFT relaxed the lowest that it found, with the ceramic's lower half held and the film's outer layers rigid. There is no dipole correction. Each material's crystal and surface energy, and an insulator's band edges, were calculated once beforehand, and aren't among this design's timed runs.", "check_against_measurements": {"summary": "This method failed its check. The work of adhesion was compared with published wetting, mostly read at second hand. Nearly all is of liquid drops, whose works were divided by 0.78, the median ratio of the liquids' measured tensions to the calculated surface energies. On 27 pairs, changes were 0.65 J/m² off, where 0.45 was allowed and predicting none gives 0.61, and the values were 0.7 J/m² too high on average, perhaps because the measured faces were oxidised. Changes of metal on one crystal were 0.44 off, against 0.70, and changes of crystal 0.92, against 0.36. The angle was not scored, and the height and the barrier are unchecked. Only six of the listed crystals were compared, and no film of Sb, Bi or a compound.", "properties": {}}, "caution": "Some of these results are doubtful; see the notes after them.", "work_of_adhesion_J_per_m2": 0.5, "work_to_part_J_per_m2": 0.5, "work_to_part_before_sides_relax_J_per_m2": 0.52, "work_to_part_by_PET_MAD_J_per_m2": 0.11, "given_back_as_sides_relax_J_per_m2": {"film": 0.0, "ceramic": 0.01}, "contact_angle_degrees": 150, "metal_surface_energy_J_per_m2": 3.64, "ceramic_surface_energy_mean_of_both_faces_J_per_m2": 0.2, "first_layer_above_highest_ceramic_atom_angstrom": 3.47, "first_layer_to_nearest_ceramic_atom": {"Os–B": {"least_angstrom": 3.56, "mean_angstrom": 3.63, "film_atoms": 7, "film_atoms_near_the_least": 7, "near_means_within_angstrom": 0.35}, "Os–N": {"least_angstrom": 3.51, "mean_angstrom": 3.63, "film_atoms": 7, "film_atoms_near_the_least": 7, "near_means_within_angstrom": 0.35}}, "in_the_top_angstrom_of_a_cell_of_the_bare_face": "1 N and 1 B", "area_angstrom2": 48.7, "film_principal_strains": [0.0385, 0.0385], "angle_as_laid_between_film_shortest_in_plane_bond_and_face_shortest_repeat_degrees": 19.1, "k_mesh": [4, 4, 1], "electron_barrier_with_HSE06_edges_eV": 3.63, "ceramic_HSE06_gap_on_its_mesh_eV": 5.73, "barrier_range_over_the_middle_atoms_eV": 0.12, "barrier_definition": "The bulk's HSE06 conduction edge, lined up on the electrostatic potential at the slab's middle atoms, less the slab's r²SCAN+rVV10 Fermi level. The range is the span of those atoms' line-ups. That span is between single sites of a thin, relaxed slab, and isn't the mean's error. In 173 test designs the innermost atoms alone moved the mean by at most about 0.25 eV.", "bulk_HSE06_and_r2SCAN_edges_seconds_on_16_CPUs": 17, "structure_relaxed_by_PET_MAD": {"cell_angstrom": [[7.502, 0.0, 0.0], [-3.751, 6.497, 0.0], [0.0, 0.0, 32.06]], "elements": ["B", "B", "B", "B", "B", "B", "B", "B", "B", "N", "N", "N", "N", "N", "N", "N", "N", "N", "B", "B", "B", "B", "B", "B", "B", "B", "B", "N", "N", "N", "N", "N", "N", "N", "N", "N", "B", "B", "B", "B", "B", "B", "B", "B", "B", "N", "N", "N", "N", "N", "N", "N", "N", "N", "B", "B", "B", "B", "B", "B", "B", "B", "B", "N", "N", "N", "N", "N", "N", "N", "N", "N", "Os", "Os", "Os", "Os", "Os", "Os", "Os", "Os", "Os", "Os", "Os", "Os", "Os", "Os", "Os", "Os", "Os", "Os", "Os", "Os", "Os", "Os", "Os", "Os", "Os", "Os", "Os", "Os"], "positions_angstrom": [[1.26, 0.726, 5.502], [0.01, 2.892, 5.502], [-1.24, 5.057, 5.502], [3.761, 0.726, 5.502], [2.511, 2.892, 5.502], [1.26, 5.057, 5.502], [6.261, 0.726, 5.502], [5.011, 2.892, 5.502], [3.761, 5.057, 5.502], [0.01, 1.448, 5.5], [-1.24, 3.614, 5.5], [-2.49, 5.779, 5.5], [2.511, 1.448, 5.5], [1.26, 3.614, 5.5], [0.01, 5.779, 5.5], [5.011, 1.448, 5.5], [3.761, 3.614, 5.5], [2.511, 5.779, 5.5], [0.0, 1.444, 8.813], [-1.25, 3.609, 8.813], [-2.5, 5.775, 8.813], [2.5, 1.444, 8.813], [1.25, 3.609, 8.813], [-0.0, 5.775, 8.813], [5.001, 1.444, 8.813], [3.751, 3.609, 8.813], [2.5, 5.775, 8.813], [1.25, 0.722, 8.813], [0.0, 2.887, 8.813], [-1.25, 5.053, 8.813], [3.751, 0.722, 8.813], [2.5, 2.887, 8.813], [1.25, 5.053, 8.813], [6.251, 0.722, 8.813], [5.001, 2.887, 8.813], [3.751, 5.053, 8.813], [1.244, 0.73, 12.668], [-0.007, 2.896, 12.664], [-1.257, 5.062, 12.669], [3.744, 0.73, 12.667], [2.494, 2.896, 12.667], [1.243, 5.062, 12.668], [6.244, 0.73, 12.665], [4.994, 2.896, 12.665], [3.744, 5.062, 12.669], [-0.007, 1.452, 12.662], [-1.258, 3.618, 12.664], [-2.508, 5.784, 12.669], [2.493, 1.452, 12.667], [1.243, 3.618, 12.664], [-0.007, 5.784, 12.667], [4.994, 1.452, 12.663], [3.744, 3.618, 12.667], [2.493, 5.784, 12.666], [0.013, 1.504, 16.122], [-1.237, 3.67, 16.13], [-2.487, 5.835, 16.124], [2.514, 1.504, 16.12], [1.264, 3.67, 16.128], [0.013, 5.836, 16.131], [5.014, 1.504, 16.122], [3.764, 3.669, 16.122], [2.513, 5.835, 16.125], [1.263, 0.783, 16.11], [0.013, 2.948, 16.123], [-1.237, 5.114, 16.124], [3.764, 0.783, 16.117], [2.514, 2.948, 16.113], [1.263, 5.114, 16.123], [6.264, 0.783, 16.115], [5.014, 2.948, 16.114], [3.764, 5.114, 16.117], [-0.025, 8.696, 20.224], [1.586, 4.056, 20.222], [2.119, 6.84, 20.223], [6.406, 3.132, 20.221], [4.262, 4.985, 20.222], [4.803, 7.77, 20.223], [-0.554, 5.916, 20.221], [0.513, 7.151, 22.262], [-1.631, 9.007, 22.264], [2.655, 5.295, 22.263], [3.192, 8.08, 22.262], [4.8, 3.44, 22.263], [5.336, 6.222, 22.262], [-0.023, 4.368, 22.262], [-0.023, 8.7, 24.405], [1.585, 4.059, 24.405], [2.12, 6.843, 24.405], [6.407, 3.131, 24.405], [4.264, 4.987, 24.405], [4.8, 7.771, 24.405], [-0.559, 5.915, 24.405], [0.513, 7.153, 26.56], [-1.63, 9.009, 26.56], [2.656, 5.296, 26.56], [3.192, 8.081, 26.56], [4.8, 3.44, 26.56], [5.335, 6.224, 26.56], [-0.023, 4.368, 26.56]]}, "structure_relaxed_by_DFT": {"cell_angstrom": [[7.502, 0.0, 0.0], [-3.751, 6.497, 0.0], [0.0, 0.0, 32.06]], "elements": ["B", "B", "B", "B", "B", "B", "B", "B", "B", "N", "N", "N", "N", "N", "N", "N", "N", "N", "B", "B", "B", "B", "B", "B", "B", "B", "B", "N", "N", "N", "N", "N", "N", "N", "N", "N", "B", "B", "B", "B", "B", "B", "B", "B", "B", "N", "N", "N", "N", "N", "N", "N", "N", "N", "B", "B", "B", "B", "B", "B", "B", "B", "B", "N", "N", "N", "N", "N", "N", "N", "N", "N", "Os", "Os", "Os", "Os", "Os", "Os", "Os", "Os", "Os", "Os", "Os", "Os", "Os", "Os", "Os", "Os", "Os", "Os", "Os", "Os", "Os", "Os", "Os", "Os", "Os", "Os", "Os", "Os"], "positions_angstrom": [[1.26, 0.726, 5.502], [0.01, 2.892, 5.502], [-1.24, 5.057, 5.502], [3.761, 0.726, 5.502], [2.511, 2.892, 5.502], [1.26, 5.057, 5.502], [6.261, 0.726, 5.502], [5.011, 2.892, 5.502], [3.761, 5.057, 5.502], [0.01, 1.448, 5.5], [-1.24, 3.614, 5.5], [-2.49, 5.779, 5.5], [2.511, 1.448, 5.5], [1.26, 3.614, 5.5], [0.01, 5.779, 5.5], [5.011, 1.448, 5.5], [3.761, 3.614, 5.5], [2.511, 5.779, 5.5], [0.0, 1.444, 8.813], [-1.25, 3.609, 8.813], [-2.5, 5.775, 8.813], [2.5, 1.444, 8.813], [1.25, 3.609, 8.813], [0.0, 5.775, 8.813], [5.001, 1.444, 8.813], [3.751, 3.609, 8.813], [2.5, 5.775, 8.813], [1.25, 0.722, 8.813], [0.0, 2.887, 8.813], [-1.25, 5.053, 8.813], [3.751, 0.722, 8.813], [2.5, 2.887, 8.813], [1.25, 5.053, 8.813], [6.251, 0.722, 8.813], [5.001, 2.887, 8.813], [3.751, 5.053, 8.813], [1.254, 0.748, 12.215], [0.004, 2.913, 12.214], [-1.247, 5.078, 12.214], [3.754, 0.748, 12.214], [2.504, 2.913, 12.214], [1.254, 5.078, 12.214], [6.255, 0.748, 12.215], [5.004, 2.913, 12.214], [3.754, 5.078, 12.215], [0.004, 1.469, 12.216], [-1.247, 3.635, 12.215], [-2.497, 5.8, 12.217], [2.504, 1.469, 12.216], [1.254, 3.635, 12.215], [0.004, 5.8, 12.215], [5.004, 1.469, 12.215], [3.754, 3.635, 12.216], [2.504, 5.8, 12.217], [0.001, 1.477, 15.612], [-1.248, 3.642, 15.579], [-2.496, 5.808, 15.615], [2.504, 1.477, 15.587], [1.253, 3.64, 15.579], [0.004, 5.807, 15.58], [5.002, 1.476, 15.587], [3.755, 3.64, 15.588], [2.503, 5.804, 15.614], [1.252, 0.757, 15.619], [0.001, 2.919, 15.577], [-1.246, 5.086, 15.58], [3.753, 0.754, 15.569], [2.504, 2.92, 15.569], [1.254, 5.083, 15.579], [6.252, 0.752, 15.618], [5.004, 2.918, 15.569], [3.756, 5.084, 15.622], [-0.025, 8.697, 19.096], [1.582, 4.057, 19.095], [2.12, 6.849, 19.09], [6.406, 3.13, 19.095], [4.255, 4.982, 19.09], [4.805, 7.765, 19.09], [-0.559, 5.912, 19.095], [0.513, 7.151, 21.122], [-1.632, 9.008, 21.122], [2.655, 5.297, 21.122], [3.193, 8.08, 21.122], [4.799, 3.441, 21.122], [5.334, 6.223, 21.122], [-0.024, 4.368, 21.124], [-0.025, 8.696, 23.217], [1.583, 4.056, 23.217], [2.119, 6.84, 23.217], [6.405, 3.128, 23.217], [4.262, 4.984, 23.217], [4.798, 7.768, 23.217], [-0.56, 5.912, 23.217], [0.511, 7.149, 25.372], [-1.632, 9.005, 25.372], [2.654, 5.293, 25.372], [3.19, 8.077, 25.372], [4.798, 3.437, 25.372], [5.334, 6.221, 25.372], [-0.025, 4.365, 25.372]]}, "notes_on_the_results": {"known_limit": "The work to part is the strained film's, while the metal's surface energy is the unstrained one. The contact angle, the cap on the work of adhesion and any interface energy therefore mix the two, and may be biased where the strain changes the film's area by over 5%, as it does in this cell. The size of that bias wasn't calculated. ", "warnings": ["The ceramic's top, from which the height is taken, is at its highest N, and 0.23 Å above the bare face's. Of the atoms in its outer 1 Å, 9 of 9 N have risen by 0.18 to 0.23 Å and 9 of 9 B have risen by 0.19 to 0.23 Å.", "The ceramic itself would cleave for less than the work of adhesion, at 0.40 J/m²."]}, "run_times": ["search of a film's placings with PET-MAD (100 atoms): 123 s on 16 vCPUs (AMD EPYC).", "r²SCAN+rVV10 relaxation of a slab, 5 runs (28 to 100 atoms): 29 to 1,173 s each on 16 vCPUs (AMD EPYC, Intel Xeon).", "r²SCAN+rVV10 levels of a slab (100 atoms): 70 s on 16 vCPUs (Intel Xeon)."]}